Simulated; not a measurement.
{"material": "amorphous SiO₂/largely crystalline HfO₂ with an oxide layer of 50% Dy and 50% Lu", "family": "dipole layers between amorphous silica and largely crystalline hafnia", "design": {"dopant": "Lu", "codopant": "Dy", "share": 50}, "added_cations_1e14_per_cm2": {"Dy": 3.63, "Lu": 3.63}, "method": "Learned potentials made this structure. NEP89 quenched the two films, and PET-MAD relaxed them, and then, with every mass set to 25 u, melted the middle of the stack at 5000 K, held it at 3200 K for 4.5 ps, cooled it to 1400 K in 9 ps and then to 100 K, and relaxed it. r²SCAN in our DFT code at 500 eV (PAW, Γ point, dipole correction) then relaxed it for up to 12 steps, towards 0.12 eV/Å. Atoms tagged 0 stayed where the potentials put them, and those tagged 2 moved as one body. The undoped stacks' and crystalline oxides' values were calculated beforehand in our DFT code, with the same PAW files. A threshold shift is the vacuum step of a blank, which is the same stack with a layer of HfO₂, less this stack's. The learned potential is poor for open 4f shells, so it melted Y in place of Dy, and only the DFT relaxation tells the two apart. There Dy is trivalent, with its 4f electrons held in the core, so their levels are left out of the gap.", "check_against_measurements": "This method missed its check: for six elements, differences between mean shifts were 0.32 V off, where 0.25 was allowed and predicting no change gives 0.44. That supports a large change's direction, and not its size. The other quantities are unchecked. Measured with Dy alone, in other stacks: about −0.25 V from a 1 nm cap, of which an unknown share reached the interface (Van Elshocht et al., Journal of Vacuum Science and Technology B 27, 209, 2009). No measured shift was compared for Lu.", "limits": "There is no silicon channel, gate metal or fixed charge, and the layer was put at the interface by hand. The potentials have no explicit long-range electrostatics. PET-MAD's energies favour large dipoles more than r²SCAN's do, so it probably exaggerates differences between layers. The slab's free faces can set its gap. The melt's height is fixed by an assumed volume for each oxide, which the added thickness mostly repeats.", "note": "This is one small glass. Its step scatters from glass to glass by 0.6 to 1.2 V, depending on the layer, so only the mean of many is a prediction. A state's shares are as our DFT code divides it among the atoms, and another division would give other shares.", "caution": "Some of these results are doubtful; see the notes after them.", "zero_of_the_shifts": "The blank only adds HfO₂ to HfO₂, which should shift nothing, yet its vacuum step lies 0.26 ± 0.05 V from that of the stack with no layer, for an unknown cause. So the zero of these shifts is unsure by about that much, and those from the blank were mostly more negative than the measured ones.", "threshold_shift_of_all_cells_V": {"mean": -0.386, "standard_error": 0.072, "cells": 128, "mean_from_the_stack_with_no_layer": -0.121}, "r2SCAN": {"vacuum_step_hafnia_less_silica_eV": -1.341, "slab_gap_eV": 4.347, "highest_filled_state_shares": {"O": 0.88, "Si": 0.01, "Hf": 0.01, "Lu": 0.09, "Dy": 0.01}, "lowest_empty_state_shares": {"O": 0.41, "Si": 0.0, "Hf": 0.59, "Lu": 0.0, "Dy": 0.0}, "threshold_shift_V": 0.593, "largest_force_left_eV_per_angstrom": 0.109, "dopants": {"Dy": {"effective_coordination_number": 5.59, "oxygen_bond_angstrom": 2.295, "share_of_its_oxygens_on_Si": 0.55, "share_of_its_oxygens_on_Hf": 0.35}, "Lu": {"effective_coordination_number": 5.08, "oxygen_bond_angstrom": 2.197, "share_of_its_oxygens_on_Si": 0.42, "share_of_its_oxygens_on_Hf": 0.42}}, "Si_O_Si_bridges": 43, "oxygens_on_one_Si": 10, "O_O_bonds": 0}, "structure_from_the_learned_potentials": {"cell_angstrom": [10.5, 10.5, 29.0], "elements": "O Si Si O Si Si O O O O O O O O Si Si O Si O O Si O Si O O O O O O O O O Si Si Si Si O Si O O O O O O O O O Si Si Si O O Si O Si Si Si O O Si O Si O O O O O O O O Si O O O O Hf O Hf Hf O O Hf O O Hf O O O O O O O O O Hf O O O O Hf Hf O Hf Hf Hf O O Hf O Hf O O Hf Hf Hf O Hf O Hf Hf O Hf O O O O O O O O O O O O Hf O O Hf O O Hf Hf O O O O O O Lu O Lu Lu O Dy Lu O Dy O O Dy O O Dy O", "tags": "00111101010010011110101010000111100000111001111110000100010111100000100121211221211121122222111212121221122221222221121211111112212111122221121211111111111111111111", "positions_angstrom": [[3.792, 8.636, 7.643], [7.759, 6.128, 5.91], [9.763, 1.268, 9.509], [4.683, 6.497, 11.858], [0.004, 8.79, 8.961], [2.213, 9.498, 11.008], [2.529, 9.743, 5.714], [4.107, 5.04, 9.846], [0.84, 8.974, 7.517], [9.655, 7.377, 8.976], [9.82, 1.981, 8.045], [0.315, 0.647, 6.026], [0.979, 8.768, 10.256], [5.934, 2.507, 5.62], [5.158, 8.145, 8.384], [6.431, 10.449, 11.921], [7.325, 4.041, 11.759], [3.202, 1.127, 9.141], [5.748, 9.008, 12.249], [5.305, 6.587, 8.002], [8.881, 10.241, 13.615], [7.894, 6.068, 7.521], [3.486, 5.466, 11.334], [7.062, 10.428, 5.574], [6.335, 3.021, 9.703], [6.581, 5.103, 5.462], [7.075, 1.338, 7.772], [5.059, 8.904, 5.336], [7.426, 7.683, 5.501], [5.155, 8.291, 9.949], [0.861, 5.527, 14.442], [3.174, 8.46, 11.753], [7.81, 3.552, 10.264], [0.003, 4.905, 6.049], [1.467, 10.311, 6.799], [2.9, 5.617, 5.843], [6.392, 8.9, 7.642], [5.436, 4.038, 5.927], [0.404, 1.478, 10.666], [1.952, 5.843, 11.294], [8.003, 10.273, 12.226], [0.161, 3.307, 5.896], [8.515, 2.015, 5.723], [3.615, 4.235, 12.4], [8.585, 2.142, 10.242], [10.14, 0.811, 13.318], [3.341, 2.208, 10.321], [8.28, 4.715, 13.006], [6.073, 1.493, 9.022], [7.073, 1.446, 6.153], [10.377, 5.223, 7.648], [4.625, 1.343, 8.351], [3.629, 8.592, 6.007], [8.634, 4.783, 9.611], [6.535, 8.962, 6.003], [9.963, 1.967, 6.425], [4.356, 5.309, 8.267], [1.81, 0.017, 12.195], [9.2, 5.596, 5.328], [0.831, 1.298, 12.268], [3.124, 10.189, 9.885], [4.702, 8.058, 11.482], [9.589, 10.163, 9.196], [1.372, 5.433, 5.375], [4.016, 4.548, 5.256], [2.956, 5.472, 7.468], [5.168, 4.098, 7.542], [2.117, 0.875, 7.872], [9.368, 8.794, 14.041], [3.246, 7.139, 5.435], [9.157, 5.873, 8.501], [6.2, 0.55, 10.372], [4.284, 7.465, 23.744], [9.539, 1.481, 17.756], [0.786, 10.279, 23.699], [6.104, 0.072, 19.574], [4.301, 9.181, 20.107], [0.786, 3.66, 22.209], [4.286, 8.911, 22.222], [9.524, 4.027, 18.11], [6.038, 5.074, 21.728], [2.564, 5.298, 19.635], [0.361, 7.062, 16.577], [2.65, 6.695, 18.024], [4.285, 3.659, 22.211], [0.622, 6.426, 19.5], [2.58, 9.21, 18.109], [6.038, 10.324, 21.738], [0.785, 5.025, 23.684], [7.783, 10.279, 23.699], [7.788, 5.026, 23.684], [2.536, 5.073, 21.728], [7.711, 3.924, 20.031], [9.486, 8.949, 18.119], [2.491, 0.121, 19.612], [7.783, 2.221, 23.74], [2.527, 4.049, 18.084], [7.783, 7.466, 23.743], [1.438, 2.619, 12.961], [6.035, 6.321, 23.314], [7.614, 7.905, 18.053], [4.284, 2.219, 23.742], [0.786, 8.913, 22.225], [0.788, 2.676, 18.261], [7.806, 2.672, 18.243], [2.536, 2.545, 21.927], [9.536, 7.798, 21.933], [7.785, 8.912, 22.223], [9.534, 10.325, 21.743], [5.973, 5.279, 19.559], [6.035, 7.798, 21.931], [2.535, 10.326, 21.74], [9.535, 6.32, 23.314], [9.534, 1.078, 23.323], [2.535, 6.321, 23.314], [0.792, 9.174, 20.057], [9.508, 5.202, 19.676], [0.785, 2.221, 23.739], [9.505, 10.478, 19.55], [6.035, 1.074, 23.321], [5.735, 1.041, 12.894], [0.886, 7.998, 18.242], [6.133, 1.429, 17.936], [4.332, 1.163, 19.724], [0.815, 3.921, 20.06], [5.994, 4.011, 17.973], [5.956, 9.161, 18.049], [9.534, 2.546, 21.929], [4.289, 10.277, 23.696], [0.674, 1.17, 19.758], [4.286, 5.025, 23.685], [4.298, 2.174, 16.16], [7.629, 3.018, 16.144], [7.864, 1.206, 19.741], [4.263, 7.922, 18.54], [9.536, 5.073, 21.727], [6.034, 2.546, 21.928], [7.784, 3.66, 22.21], [2.536, 7.799, 21.932], [0.933, 3.184, 16.218], [4.278, 2.53, 18.166], [2.535, 1.076, 23.322], [7.735, 9.181, 20.043], [0.785, 7.465, 23.743], [5.491, 3.346, 14.106], [3.824, 5.145, 15.634], [2.475, 1.505, 18.098], [5.758, 6.62, 17.911], [0.702, 4.733, 12.584], [4.297, 3.938, 19.997], [6.193, 1.68, 15.179], [1.781, 5.39, 16.342], [4.283, 6.482, 19.976], [5.061, 2.828, 11.732], [9.463, 6.875, 14.816], [7.525, 5.473, 14.205], [9.597, 2.311, 15.272], [7.92, 6.965, 16.373], [9.348, 5.796, 12.457], [6.138, 5.1, 15.877], [9.222, 3.495, 13.511], [8.105, 0.584, 14.783], [3.355, 3.38, 14.567], [7.893, 6.42, 19.397]]}, "structure_after_r2SCAN": {"cell_angstrom": [10.5, 10.5, 29.0], "elements": "O Si Si O Si Si O O O O O O O O Si Si O Si O O Si O Si O O O O O O O O O Si Si Si Si O Si O O O O O O O O O Si Si Si O O Si O Si Si Si O O Si O Si O O O O O O O O Si O O O O Hf O Hf Hf O O Hf O O Hf O O O O O O O O O Hf O O O O Hf Hf O Hf Hf Hf O O Hf O Hf O O Hf Hf Hf O Hf O Hf Hf O Hf O O O O O O O O O O O O Hf O O Hf O O Hf Hf O O O O O O Lu O Lu Lu O Dy Lu O Dy O O Dy O O Dy O", "tags": "00111101010010011110101010000111100000111001111110000100010111100000100121211221211121122222111212121221122221222221121211111112212111122221121211111111111111111111", "positions_angstrom": [[3.792, 8.636, 7.643], [7.759, 6.128, 5.91], [9.685, 1.227, 9.463], [4.578, 6.538, 11.848], [-0.013, 8.792, 8.949], [2.178, 9.561, 11.01], [2.529, 9.743, 5.714], [4.163, 5.02, 9.846], [0.84, 8.974, 7.517], [9.658, 7.367, 8.986], [9.82, 1.981, 8.045], [0.315, 0.647, 6.026], [0.942, 8.843, 10.255], [5.934, 2.507, 5.62], [5.158, 8.145, 8.384], [6.356, 10.482, 11.793], [7.158, 4.133, 11.548], [3.19, 1.146, 9.118], [5.687, 9.059, 12.248], [5.305, 6.587, 8.002], [8.775, 10.34, 13.434], [7.894, 6.068, 7.521], [3.376, 5.58, 11.208], [7.062, 10.428, 5.574], [6.284, 2.973, 9.621], [6.581, 5.103, 5.462], [7.075, 1.338, 7.772], [5.059, 8.904, 5.336], [7.426, 7.683, 5.501], [5.099, 8.279, 9.95], [0.734, 5.678, 13.985], [3.122, 8.532, 11.792], [7.748, 3.515, 10.151], [0.003, 4.905, 6.049], [1.467, 10.311, 6.799], [2.9, 5.617, 5.843], [6.392, 8.9, 7.642], [5.436, 4.038, 5.927], [0.365, 1.451, 10.553], [1.889, 6.035, 10.944], [7.935, 10.324, 12.039], [0.161, 3.307, 5.896], [8.515, 2.015, 5.723], [3.317, 4.328, 12.226], [8.512, 2.099, 10.213], [10.017, 0.927, 13.163], [3.259, 2.269, 10.253], [8.172, 4.855, 12.671], [6.062, 1.445, 8.99], [7.073, 1.446, 6.153], [10.377, 5.223, 7.648], [4.625, 1.343, 8.351], [3.629, 8.592, 6.007], [8.649, 4.702, 9.53], [6.535, 8.962, 6.003], [9.963, 1.967, 6.425], [4.356, 5.309, 8.267], [1.76, 0.097, 12.185], [9.2, 5.596, 5.328], [0.749, 1.354, 12.148], [3.126, 10.228, 9.904], [4.638, 8.106, 11.485], [9.517, 10.131, 9.135], [1.372, 5.433, 5.375], [4.016, 4.548, 5.256], [2.956, 5.472, 7.468], [5.168, 4.098, 7.542], [2.117, 0.875, 7.872], [9.334, 8.92, 13.812], [3.246, 7.139, 5.435], [9.157, 5.873, 8.501], [6.187, 0.404, 10.217], [4.033, 7.618, 23.197], [9.332, 1.65, 17.27], [0.535, 10.433, 23.152], [5.874, 0.215, 19.033], [4.045, 9.333, 19.558], [0.535, 3.813, 21.662], [4.035, 9.064, 21.675], [9.306, 4.197, 17.56], [5.787, 5.228, 21.181], [2.332, 5.476, 19.121], [0.093, 7.13, 16.145], [2.407, 6.858, 17.518], [4.034, 3.812, 21.664], [0.387, 6.591, 19.0], [2.33, 9.366, 17.56], [5.787, 10.478, 21.191], [0.534, 5.178, 23.137], [7.532, 10.432, 23.152], [7.537, 5.179, 23.137], [2.285, 5.227, 21.181], [7.483, 4.086, 19.49], [9.254, 9.12, 17.6], [2.257, 0.25, 19.08], [7.532, 2.374, 23.193], [2.314, 4.188, 17.615], [7.532, 7.619, 23.196], [1.291, 2.72, 12.776], [5.784, 6.474, 22.767], [7.371, 8.076, 17.532], [4.032, 2.372, 23.195], [0.535, 9.066, 21.678], [0.573, 2.827, 17.802], [7.583, 2.835, 17.754], [2.285, 2.698, 21.38], [9.285, 7.952, 21.386], [7.534, 9.066, 21.676], [9.283, 10.478, 21.196], [5.739, 5.447, 19.025], [5.784, 7.951, 21.384], [2.284, 10.479, 21.193], [9.284, 6.473, 22.767], [9.283, 1.231, 22.776], [2.284, 6.474, 22.767], [0.555, 9.328, 19.523], [9.272, 5.373, 19.132], [0.534, 2.375, 23.192], [9.272, 10.647, 19.018], [5.784, 1.227, 22.774], [5.655, 1.155, 12.655], [0.638, 8.159, 17.731], [5.933, 1.573, 17.404], [4.111, 1.31, 19.212], [0.561, 4.08, 19.53], [5.749, 4.144, 17.466], [5.703, 9.323, 17.502], [9.283, 2.699, 21.382], [4.038, 10.43, 23.149], [0.44, 1.32, 19.27], [4.035, 5.178, 23.138], [4.035, 2.183, 15.744], [7.428, 3.175, 15.679], [7.627, 1.36, 19.23], [4.024, 8.076, 17.992], [9.285, 5.227, 21.18], [5.782, 2.699, 21.381], [7.533, 3.814, 21.663], [2.285, 7.953, 21.385], [0.796, 3.325, 15.747], [4.039, 2.681, 17.708], [2.284, 1.229, 22.775], [7.483, 9.335, 19.499], [0.534, 7.619, 23.196], [5.256, 3.472, 13.815], [3.593, 5.224, 15.245], [2.235, 1.658, 17.625], [5.522, 6.767, 17.384], [0.583, 4.839, 12.168], [4.066, 4.1, 19.48], [5.987, 1.768, 14.872], [1.566, 5.536, 15.895], [4.051, 6.647, 19.444], [4.936, 3.028, 11.583], [9.285, 6.96, 14.399], [7.394, 5.581, 13.852], [9.417, 2.471, 14.903], [7.713, 7.163, 15.888], [9.204, 5.95, 12.084], [5.856, 5.19, 15.387], [9.15, 3.64, 13.103], [7.946, 0.671, 14.557], [3.021, 3.402, 14.278], [7.656, 6.574, 18.86]]}, "notes_on_the_results": {"known_limit": "Where our DFT code holds a lanthanide's 4f shell in the core, it uses pslibrary's PAW files with an added f projector. That projector was set by agreement with VASP, so a repeat in VASP isn't wholly independent. "}, "run_times": ["melt and quench of 2 cells with the learned potential PET-MAD, 64 runs (164 atoms): 3,044 to 5,144 s each on 4 vCPUs (AMD EPYC).", "r²SCAN relaxation in our DFT code, 128 runs (164 atoms): 127 to 1,263 s each on 16 vCPUs (AMD EPYC, Intel Xeon).", "HSE06 single point in our DFT code, 4 runs (164 atoms): 567 to 900 s each on 16 vCPUs (AMD EPYC)."]}